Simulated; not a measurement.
{"formula": "Mg2Ir3Zn6", "space_group": "C2/m", "property": "plasma frequency and Fermi velocity", "method": {"name": "r²SCAN", "program": "The DFT code and BoltzTraP2 26.3.1", "known_error": "In our tests on 28 metals, its plasma frequencies missed the measured ones by 13% in the median and were mostly too high, most of all in the magnets Fe and FeSn, at 1.7 and 2.6 times the measured."}, "notes": ["BoltzTraP2 interpolated the bands from 2717 irreducible k-points. The sums over the Fermi surface are at 300 K, without spin–orbit coupling. The plasma frequency is Drude's, unscreened. All electrons are taken to have one mean free path λ, which isn't calculated. Correlations that make electrons heavier are left out."], "structure": {"cell": {"a": 8.892, "b": 3.689, "c": 9.782, "beta": 102.94}, "sites": [["Mg", "4i", 0.1841, 0, 0.2719], ["Ir", "2a", 0, 0, 0], ["Ir", "4i", 0.0886, 0, 0.6445], ["Zn", "4i", 0.2696, 0, 0.9139], ["Zn", "4i", 0.3696, 0, 0.5378], ["Zn", "4i", 0.4522, 0, 0.1752]], "relaxed_in": "r²SCAN", "starting_structure": "a calculated one from the Alexandria database"}, "values": {"plasma_frequency_eV": 4.39, "rms_fermi_velocity_1e5_m_per_s": 5.25, "resistivity_times_mean_free_path_1e-16_ohm_m2": 14.2, "lowest_plasma_frequency_eV": 3.11, "highest_plasma_frequency_eV": 5.34, "resistivity_times_mean_free_path_along_best_axis_1e-16_ohm_m2": 9.95, "resistivity_times_mean_free_path_along_worst_axis_1e-16_ohm_m2": 25.9}, "ground_state": {"method": "r²SCAN", "program": "dft", "energy_above_hull_meV_per_atom": 73, "magnetic_order": "none"}, "notes_on_the_results": {"notes": ["The plasma frequency is 5.34 eV along b, 4.44 at 8° from a and 3.11 at 8° from the normal to the ab plane, with a root mean square of 4.39. On their own k-mesh, these sums have 0.38 states per eV and atom at the Fermi level.", "The resistivity times λ is 9.95 × 10⁻¹⁶ Ω m² along b, 14.0 at 6° from a and 25.9 at 6° from the normal to the ab plane, with a harmonic mean of 14.2."]}, "run_times": {"this_property": ["r²SCAN single point with band energies, 8 runs (11 atoms, 300 k-points): from 13 s (bands at 148 k-points) to 54 s (bands at 1,358 k-points) on 16 vCPUs, summing to 3.3 min.", "BoltzTraP2, band interpolation and Boltzmann transport, 4 runs (11 atoms, 6 bands): from 5 s (148 irreducible k-points) to 42 s (2,717 irreducible k-points) on 4 vCPUs (Intel Xeon), summing to 61 s.", "Together these used 57 vCPU-minutes."]}}